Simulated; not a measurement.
{"formula": "Cs3Cd2Cl4F3", "space_group": "Imm2", "property": "Bader charges", "method": {"name": "r²SCAN+rVV10, with Bader's analysis of the density", "program": "our DFT code", "known_error": "In our tests on over 100 crystals, our DFT code's and VASP's mean charges of an element differed by 0.01 e in the median, and by about 0.3 e at most, in perchlorates, where our DFT code's match a calculation with all the electrons."}, "notes": ["Sites are numbered by element in the order of the structure's list, and are given only where an element's atoms differ by 0.05 e or more.", "A Bader charge is not an oxidation state: in a salt it's usually smaller, and in an alloy it also counts how the atoms share the space.", "Our own script averages the atoms' charges, and gives any maximum of the density on a bond between two like atoms of a non-metal or metalloid to those atoms.", "The remaining notes are on the crystal's structure and ground state.", "The gap of a halide in r²SCAN+rVV10 is typically 25 to 35% too narrow, by our tests."], "structure": {"cell": {"a": 4.504, "b": 26.572, "c": 5.227}, "sites": [["Cs", "2a", 0, 0, 0], ["Cs", "4d", 0, 0.1843, 0.0452], ["Cd", "4d", 0, 0.4157, 0.0436], ["Cl", "4d", 0, 0.3152, 0.0458], ["Cl", "4d", 0, 0.4091, 0.5469], ["F", "2b", 0, 0.5, 0.059], ["F", "4d", 0, 0.082, 0.5504]], "relaxed_in": "r²SCAN+rVV10", "starting_structure": "a calculated one from the Alexandria database"}, "values": {"mean_charges_e": {"Cs": 0.87, "Cd": 1.38, "Cl": -0.74, "F": -0.8}, "charges_of_unlike_sites_e": {"Cl1": -0.77, "Cl2": -0.71}, "mean_basin_volumes_Å3": {"Cs": 35.7, "Cd": 15.1, "Cl": 30.5, "F": 16.9}}, "ground_state": {"method": "r²SCAN+rVV10", "program": "our DFT code", "energy_above_hull_meV_per_atom": 48, "magnetic_order": "none"}, "run_times": {"this_property": ["Our DFT code, r²SCAN+rVV10 single point with Bader charges (12 atoms, 128 k-points): 68 s on 4 vCPUs (Intel Xeon)."]}}